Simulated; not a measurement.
{"formula": "Sr2CuRuO6", "space_group": "I4/m", "property": "a calculation that gave no result", "of": {"calculation": "magnetocrystalline anisotropy", "settings": {"functional": "r2SCAN", "self-consistent": false}}, "method": {"name": "magnetocrystalline anisotropy, for the crystal as relaxed in r²SCAN+U (U = 3 eV on Cu)", "program": "dft"}, "notes": ["The remaining notes are on the crystal's structure and ground state.", "r²SCAN+U can choose the wrong magnetic order, or give one to a crystal that really has none."], "caution": "The crystal's structure or ground state is in some doubt; see the notes after the results.", "structure": {"cell": {"a": 5.346, "c": 8.499}, "sites": [["Sr", "4d", 0, 0.5, 0.25], ["Cu", "2a", 0, 0, 0], ["Ru", "2b", 0, 0, 0.5], ["O", "4e", 0, 0, 0.2728], ["O", "8h", 0.1994, 0.3074, 0]], "relaxed_in": "r²SCAN+U (U = 3 eV on Cu)", "starting_structure": "a calculated one from the Alexandria database"}, "ground_state": {"method": "r²SCAN+U", "program": "dft", "energy_above_hull_meV_per_atom": 15, "magnetic_order": "ferrimagnetic"}, "notes_on_the_results": {"notes": ["The anisotropy is not settled, since the spins' response to spin–orbit coupling comes out unstable. An unstable response may be the method's fault, or the calculated collinear order may be no minimum.", "The remaining notes are on the crystal's structure and ground state.", "The Cu and Ru ions lie on a symmetry axis and, by a rough count from the net moment, may have their d level partly filled. Uniform strains that split it led to no clearly lower state, but no run started from a Jahn–Teller distortion that alternates from ion to ion. So r²SCAN+U could have missed a gap that needs such a distortion, or an order of the orbitals or charges.", "The crystal comes out as a metal with its U, which suits insulators: a U favours moments, and an order of charges or orbitals that would open a gap can be missed.", "The ground state leaves out spin–orbit coupling, which is strong on Ru, and can change or remove the moments, and with them the order and any gap."]}, "run_times": {"this_calculation": ["r²SCAN single point with force-theorem magnetic anisotropy, stopped by an error, 3 runs (10 atoms, 7×7×7 k-mesh, spin-polarised): 23 to 42 s each on 16 vCPUs, summing to 90 s."]}}